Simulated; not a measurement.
{"formula": "RhAgZn2", "space_group": "P4/mmm", "property": "plasma frequency and Fermi velocity", "method": {"name": "r²SCAN", "program": "The DFT code and BoltzTraP2 26.3.1", "known_error": "In our tests on 28 metals, its plasma frequencies missed the measured ones by 13% in the median and were mostly too high, most of all in the magnets Fe and FeSn, at 1.7 and 2.6 times the measured."}, "notes": ["BoltzTraP2 interpolated the bands from 312 irreducible k-points. The sums over the Fermi surface are at 300 K, without spin–orbit coupling. The plasma frequency is Drude's, unscreened. All electrons are taken to have one mean free path λ, which isn't calculated. Correlations that make electrons heavier are left out."], "values": {"plasma_frequency_eV": 6.63, "rms_fermi_velocity_1e5_m_per_s": 9.78, "resistivity_times_mean_free_path_1e-16_ohm_m2": 11.2, "lowest_plasma_frequency_eV": 6.18, "highest_plasma_frequency_eV": 7.45, "resistivity_times_mean_free_path_along_best_axis_1e-16_ohm_m2": 8.74, "resistivity_times_mean_free_path_along_worst_axis_1e-16_ohm_m2": 13.0}, "structure": {"cell": {"a": 3.014, "c": 6.335}, "sites": [["Rh", "1a", 0, 0, 0], ["Ag", "1b", 0, 0, 0.5], ["Zn", "2h", 0.5, 0.5, 0.227]], "relaxed_in": "r²SCAN", "starting_structure": "a calculated one from the Alexandria database"}, "ground_state": {"method": "r²SCAN", "program": "dft", "energy_above_hull_meV_per_atom": 36, "magnetic_order": "none"}, "notes_on_the_results": {"notes": ["The plasma frequency is 6.18 eV in the ab plane and 7.45 along c, with a root mean square of 6.63. On their own k-mesh, these sums have 0.25 states per eV and atom at the Fermi level.", "The resistivity times λ is 13.0 × 10⁻¹⁶ Ω m² in the ab plane and 8.74 along c, with a harmonic mean of 11.2."]}, "run_times": {"this_property": ["r²SCAN single point with band energies, 3 runs (4 atoms, 726 k-points): from 8 s (bands at 126 k-points) to 9 s (bands at 320 k-points) on 4 vCPUs (AMD EPYC), summing to 25 s.", "BoltzTraP2, band interpolation and Boltzmann transport, 2 runs (4 atoms): 9 s (4 bands, 126 irreducible k-points) and 11 s (5 bands, 312 irreducible k-points) on 4 vCPUs (AMD EPYC).", "Together these used 3.0 vCPU-minutes."]}}